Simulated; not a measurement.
{"formula": "Sr2Pd3InGa4", "space_group": "P-4m2", "property": "orbital make-up of the electronic states", "method": {"name": "r²SCAN, with Löwdin's projections of the states", "program": "our DFT code", "known_error": "In our tests on 61 crystals, our DFT code and VASP agreed within 0.05 eV on a centre and 1 point on a share nine times in ten, but another choice of orbitals often changes a share by 10 to 60% of itself, and typically moves a centre by 0.1 eV, or by 0.3 for an early metal's d and 0.7 for a metal's p."}, "notes": ["Our DFT code projects the states on free atoms' orbitals, made orthogonal by Löwdin's method, and our own script averages over energy, so counts and shares are approximate.", "A shell's centre is the mean energy of the middle 80% of its filled states, over all its element's atoms, and its marks are the means around their 10% and 90% points. Its count includes its share of the bonds, so a formally empty shell has one too.", "Energies are from the Fermi level, and states are counted down to −12 eV, or −17 for In 5s, In 5p, Ga 4s and Ga 4p. A shell may have gaps between its marks, so its centre is a mean and needn't be a level. Weight in a distant band can pull a mark far out, and the centre too.", "Densities of states are of both spins, and are converged to about 5%, except beside narrow peaks and in dips. Those at the Fermi level are averaged over about 0.1 eV, so beside a steep edge they take in its tail.", "The rest of the states lies in shells that aren't named, such as most elements' outer s, or in no orbital, as between the atoms. Most metals' empty p shells aren't projected on, so their neighbours' counts and shares take in part of that weight.", "The empty d shell of Sr is projected on for the shares, and not for the counts.", "The d shell of Sr is wide enough to take in part of the neighbours' states, so its weight at the Fermi level can be too high.", "These states are calculated without spin–orbit coupling, which would split In 5p."], "values": {"filled_shells": {"Pd 4d": {"electrons_per_atom": 9.3, "centre_eV": -3.25, "lower_mark_eV": -4.5, "upper_mark_eV": -2.0}, "In 5s": {"electrons_per_atom": 1.0, "centre_eV": -6.13, "lower_mark_eV": -8.8, "upper_mark_eV": -1.6}, "In 5p": {"electrons_per_atom": 2.3, "centre_eV": -3.31, "lower_mark_eV": -7.2, "upper_mark_eV": -0.6}, "Ga 4s": {"electrons_per_atom": 1.3, "centre_eV": -6.31, "lower_mark_eV": -8.5, "upper_mark_eV": -1.5}, "Ga 4p": {"electrons_per_atom": 2.3, "centre_eV": -2.61, "lower_mark_eV": -6.1, "upper_mark_eV": -0.3}}, "states_at_the_fermi_level_per_eV_per_atom": 0.55, "mean_states_per_eV_per_atom_in_ranges_from_the_fermi_level": {"−1.5 to 0 eV": 0.46, "−0.3 to 0 eV": 0.52, "0 to 0.3 eV": 0.51, "0 to 1.5 eV": 0.38}, "shares_at_the_fermi_level_percent": {"Ga 4p": 48, "Sr 4d": 20, "Pd 4d": 15, "In 5p": 6, "Ga 4s": 4, "In 5s": 1, "the rest": 6}, "states_at_the_fermi_level_per_eV_per_atom_of_its_element": {"Sr 4d": 0.57, "Pd 4d": 0.27, "In 5s": 0.031, "In 5p": 0.34, "Ga 4s": 0.056, "Ga 4p": 0.66}}, "structure": {"cell": {"a": 4.389, "c": 10.825}, "sites": [["Sr", "2g", 0, 0.5, 0.2562], ["Pd", "1a", 0, 0, 0], ["Pd", "2g", 0, 0.5, 0.6205], ["In", "1b", 0.5, 0.5, 0], ["Ga", "1c", 0.5, 0.5, 0.5], ["Ga", "1d", 0, 0, 0.5], ["Ga", "2g", 0, 0.5, 0.8551]], "relaxed_in": "r²SCAN", "starting_structure": "a calculated one from the Alexandria database"}, "ground_state": {"method": "r²SCAN", "program": "our DFT code", "energy_above_hull_meV_per_atom": 49, "magnetic_order": "none"}, "notes_on_the_results": {"notes": ["Within 1.5 eV of the Fermi level the density of states, per eV and atom and averaged over about 0.1 eV, is highest (0.55) at the Fermi level. Within 1.5 eV of the Fermi level it is lowest (0.30) at +1.35 eV."]}, "run_times": {"this_property": ["Our DFT code, r²SCAN single point with density of states, 2 runs (10 atoms, 256 k-points, 1,350-point k-mesh for the density of states): 35 to 37 s each on 16 vCPUs (AMD EPYC).", "Of these, the runs added for the analysis of the shells (methods run: r²SCAN) used 9.3 vCPU-minutes.", "Of these, the runs added for the analysis of the Fermi level (methods run: r²SCAN) used 9.9 vCPU-minutes.", "A calculation may also rest on runs that weren't added for it."]}}